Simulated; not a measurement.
{"material": "ZnS₀.₇₅Se₀.₂₅/Al₀.₅Ga₀.₅P on GaP(110)", "family": "junctions between semiconductors of different families", "design": {"substrate": "GaP", "face": "110", "first": "ZnS0.75Se0.25", "second": "Al0.5Ga0.5P"}, "junction": "ZnS₀.₇₅Se₀.₂₅/Al₀.₅Ga₀.₅P on GaP(110)", "substrate": "GaP", "face": "110", "method": "VASP. Each layer is strained to the substrate's lattice and relaxed in r²SCAN+rVV10. Its band edges are HSE06's, plus the shift that spin–orbit coupling gives the valence edge in r²SCAN. A superlattice of the two, relaxed in r²SCAN, lines them up. An alloy's conduction edge is the centre of its lowest unfolded valley. Its valence edge comes from the centre of its cell's three top levels, split again by the standard three-band formula, with its parents' calculated splitting under this strain and the cell's own strength of spin–orbit coupling.", "check_against_measurements": {"summary": "Against 14 measured junctions between families, the barrier for holes missed by 0.38 eV on average and by up to 0.75. Ten have germanium or its tin alloy as one side, six of them from one laboratory, and all ten steps came out too large in size. Only two join a III–V to a II–VI, and both came out about 0.2 eV too small. The other two, with silicon and copper chloride, came out 0.6 eV too small, and silicon-rich layers were left out of these rules after that was seen. Ten were measured on (001), where the offset depends on the interface's make-up, and all were calculated on (110). Barriers for electrons missed by 0.34 on average, their changes were no better than predicting none, and the gaps weren't scored.", "properties": {"barrier for holes": {"bar": "missed, with values 0.38 eV off on average against a bar of 0.34, though its error in a change is 0.17 where predicting no change has 0.49", "least_change_taken_as_resolved": "0.65 eV"}}, "failed": {"barrier for electrons": "an error in a change of 0.34 eV, against a bar of 0.17 and 0.33 for predicting no change"}}, "limits": "The atoms are at rest and the interfaces abrupt. Each layer is taken as coherent and uniform, whether or not it could be grown so. This method's gaps are mostly too small, by up to about 0.3 eV in cubic III–V compounds, 0.5 in cubic II–VI ones and 0.9 in ZnO, so it can close a narrow gap that is really open. Real interfaces between families mix and dope each other, which is left out. Against the centre of the top levels in cells of 256 atoms, in r²SCAN without spin–orbit coupling, an alloy's valence edge was mostly within 0.04 eV, but up to 0.12 too low in alloys of very unlike anions, whose highest, partly localised level lay up to 0.18 above it. The small cell also mixes the valleys, so the conduction edge can lie 0.3 eV above the cell's lowest level, and is then uncertain by about 0.1.", "definition": "A barrier is the step in energy that a carrier meets in passing from the first layer into the second, as the mean of the superlattice's two interfaces. For electrons it is the second layer's conduction edge less the first's, and for holes the first layer's valence edge less the second's.", "barriers_eV": {"HSE06": {"electrons": -0.175, "holes": -0.676}, "HSE06 with spin–orbit coupling": {"electrons": -0.175, "holes": -0.633}}, "alignment_as_calculated": "of type I, with both carriers in the second layer, though its smaller barrier is near enough to zero for the method's error to change the type", "first_layer": {"material": "ZnS0.75Se0.25", "cell": "one special quasirandom structure of 32 atoms", "unstrained_a_by_Vegards_law_A": 5.44, "mean_strain_in_plane_percent": -0.09, "strain_along_growth_axis_percent": 0.06, "mean_tensile_stress_in_plane_GPa": -0.1, "mean_bond_lengths_A": {"Zn–S": 2.333, "Zn–Se": 2.423}, "band_gap_eV": {"HSE06": 3.071, "HSE06 with spin–orbit coupling": 3.009}, "HSE06_valleys_above_conduction_edge_eV": {"Γ": [0.0], "X": [1.04, 1.04, 1.03], "Δ": [1.17, 1.18, 1.17], "L": [1.2, 1.2, 1.19, 1.19]}, "splitting_of_top_two_valence_bands_from_its_parents_under_this_strain_eV": 0.006, "small_cells_own_highest_level_above_the_valence_edge_eV": 0.039, "structure_before_relaxing": {"cell_A": [[7.686, 0.0, 0.0], [0.0, 10.87, 0.0], [0.0, 0.0, 7.698]], "symbols": ["Zn", "S", "Zn", "S", "Zn", "S", "Zn", "S", "Zn", "S", "Zn", "S", "Zn", "Se", "Zn", "S", "Zn", "S", "Zn", "S", "Zn", "Se", "Zn", "Se", "Zn", "S", "Zn", "S", "Zn", "Se", "Zn", "S"], "positions_A": [[0.0, 0.0, 0.962], [0.0, 1.359, 2.887], [1.922, 2.718, 2.887], [1.922, 4.076, 0.962], [0.0, 0.0, 4.811], [0.0, 1.359, 6.735], [1.922, 2.718, 6.735], [1.922, 4.076, 4.811], [0.0, 5.435, 0.962], [0.0, 6.794, 2.887], [1.922, 8.152, 2.887], [1.922, 9.511, 0.962], [0.0, 5.435, 4.811], [0.0, 6.794, 6.735], [1.922, 8.152, 6.735], [1.922, 9.511, 4.811], [3.843, 0.0, 0.962], [3.843, 1.359, 2.887], [5.765, 2.718, 2.887], [5.765, 4.076, 0.962], [3.843, 0.0, 4.811], [3.843, 1.359, 6.735], [5.765, 2.718, 6.735], [5.765, 4.076, 4.811], [3.843, 5.435, 0.962], [3.843, 6.794, 2.887], [5.765, 8.152, 2.887], [5.765, 9.511, 0.962], [3.843, 5.435, 4.811], [3.843, 6.794, 6.735], [5.765, 8.152, 6.735], [5.765, 9.511, 4.811]]}, "structure_after_relaxing": {"cell_A": [[7.686, 0.0, 0.0], [0.0, 10.87, 0.0], [0.0, 0.0, 7.698]], "symbols": ["Zn", "S", "Zn", "S", "Zn", "S", "Zn", "S", "Zn", "S", "Zn", "S", "Zn", "Se", "Zn", "S", "Zn", "S", "Zn", "S", "Zn", "Se", "Zn", "Se", "Zn", "S", "Zn", "S", "Zn", "Se", "Zn", "S"], "positions_A": [[0.006, 0.003, 0.972], [0.012, 1.339, 2.878], [1.918, 2.686, 2.883], [1.912, 4.057, 0.992], [0.0, 0.014, 4.8], [0.014, 1.336, 6.744], [1.862, 2.766, 6.738], [1.912, 4.052, 4.781], [0.002, 5.397, 1.034], [0.008, 6.818, 2.873], [1.916, 8.154, 2.88], [1.909, 9.53, 0.997], [0.06, 5.451, 4.739], [0.008, 6.806, 6.748], [1.922, 8.276, 6.743], [1.91, 9.53, 4.778], [3.838, -0.052, 1.028], [3.831, 1.343, 2.877], [5.767, 2.632, 2.828], [5.774, 4.061, 0.995], [3.844, -0.038, 4.743], [3.831, 1.341, 6.743], [5.827, 2.712, 6.8], [5.772, 4.057, 4.784], [3.841, 5.383, 1.026], [3.835, 6.815, 2.874], [5.77, 8.144, 2.886], [5.778, 9.528, 0.995], [3.781, 5.438, 4.747], [3.835, 6.806, 6.748], [5.765, 8.263, 6.734], [5.777, 9.53, 4.777]]}}, "second_layer": {"material": "Al0.5Ga0.5P", "cell": "one special quasirandom structure of 32 atoms", "unstrained_a_by_Vegards_law_A": 5.449, "mean_strain_in_plane_percent": -0.26, "strain_along_growth_axis_percent": 0.19, "mean_tensile_stress_in_plane_GPa": -0.6, "mean_bond_lengths_A": {"Al–P": 2.358, "Ga–P": 2.356}, "band_gap_eV": {"HSE06": 2.219, "HSE06 with spin–orbit coupling": 2.2}, "HSE06_valleys_above_conduction_edge_eV": {"X": [0.03, 0.03, 0.0], "Δ": [0.12, 0.12, 0.09], "L": [0.81, 0.81, 0.76, 0.76], "Γ": [1.25]}, "splitting_of_top_two_valence_bands_from_its_parents_under_this_strain_eV": 0.019, "small_cells_own_highest_level_above_the_valence_edge_eV": -0.0, "structure_before_relaxing": {"cell_A": [[7.686, 0.0, 0.0], [0.0, 10.87, 0.0], [0.0, 0.0, 7.718]], "symbols": ["Al", "P", "Al", "P", "Ga", "P", "Al", "P", "Al", "P", "Al", "P", "Al", "P", "Ga", "P", "Ga", "P", "Al", "P", "Ga", "P", "Ga", "P", "Al", "P", "Ga", "P", "Ga", "P", "Ga", "P"], "positions_A": [[0.0, 0.0, 0.965], [0.0, 1.359, 2.894], [1.922, 2.718, 2.894], [1.922, 4.076, 0.965], [0.0, 0.0, 4.824], [0.0, 1.359, 6.753], [1.922, 2.718, 6.753], [1.922, 4.076, 4.824], [0.0, 5.435, 0.965], [0.0, 6.794, 2.894], [1.922, 8.152, 2.894], [1.922, 9.511, 0.965], [0.0, 5.435, 4.824], [0.0, 6.794, 6.753], [1.922, 8.152, 6.753], [1.922, 9.511, 4.824], [3.843, 0.0, 0.965], [3.843, 1.359, 2.894], [5.765, 2.718, 2.894], [5.765, 4.076, 0.965], [3.843, 0.0, 4.824], [3.843, 1.359, 6.753], [5.765, 2.718, 6.753], [5.765, 4.076, 4.824], [3.843, 5.435, 0.965], [3.843, 6.794, 2.894], [5.765, 8.152, 2.894], [5.765, 9.511, 0.965], [3.843, 5.435, 4.824], [3.843, 6.794, 6.753], [5.765, 8.152, 6.753], [5.765, 9.511, 4.824]]}, "structure_after_relaxing": {"cell_A": [[7.686, 0.0, 0.0], [0.0, 10.87, 0.0], [0.0, 0.0, 7.721]], "symbols": ["Al", "P", "Al", "P", "Ga", "P", "Al", "P", "Al", "P", "Al", "P", "Al", "P", "Ga", "P", "Ga", "P", "Al", "P", "Ga", "P", "Ga", "P", "Al", "P", "Ga", "P", "Ga", "P", "Ga", "P"], "positions_A": [[-0.001, -0.0, 0.964], [-0.0, 1.353, 2.898], [1.923, 2.716, 2.898], [1.921, 4.074, 0.965], [-0.002, -0.002, 4.829], [-0.001, 1.356, 6.754], [1.922, 2.72, 6.753], [1.923, 4.077, 4.825], [-0.002, 5.44, 0.964], [-0.002, 6.795, 2.895], [1.923, 8.156, 2.896], [1.923, 9.51, 0.963], [-0.001, 5.442, 4.827], [-0.0, 6.797, 6.756], [1.924, 8.158, 6.753], [1.922, 9.511, 4.826], [3.846, -0.002, 0.963], [3.843, 1.352, 2.896], [5.763, 2.714, 2.897], [5.765, 4.071, 0.963], [3.845, -0.001, 4.828], [3.843, 1.355, 6.755], [5.762, 2.715, 6.752], [5.765, 4.074, 4.826], [3.846, 5.436, 0.964], [3.844, 6.793, 2.896], [5.761, 8.158, 2.897], [5.764, 9.508, 0.964], [3.847, 5.441, 4.828], [3.844, 6.795, 6.756], [5.762, 8.157, 6.754], [5.764, 9.51, 4.826]]}}, "superlattice_before_relaxing": {"cell_A": [[7.686, 0.0, 0.0], [0.0, 10.87, 0.0], [0.0, 0.0, 30.837]], "symbols": ["Zn", "S", "Zn", "S", "Zn", "S", "Zn", "S", "Zn", "S", "Zn", "S", "Zn", "Se", "Zn", "S", "Zn", "S", "Zn", "S", "Zn", "Se", "Zn", "Se", "Zn", "S", "Zn", "S", "Zn", "Se", "Zn", "S", "Zn", "S", "Zn", "S", "Zn", "S", "Zn", "S", "Zn", "S", "Zn", "S", "Zn", "Se", "Zn", "S", "Zn", "S", "Zn", "S", "Zn", "Se", "Zn", "Se", "Zn", "S", "Zn", "S", "Zn", "Se", "Zn", "S", "Al", "P", "Al", "P", "Ga", "P", "Al", "P", "Al", "P", "Al", "P", "Al", "P", "Ga", "P", "Ga", "P", "Al", "P", "Ga", "P", "Ga", "P", "Al", "P", "Ga", "P", "Ga", "P", "Ga", "P", "Al", "P", "Al", "P", "Ga", "P", "Al", "P", "Al", "P", "Al", "P", "Al", "P", "Ga", "P", "Ga", "P", "Al", "P", "Ga", "P", "Ga", "P", "Al", "P", "Ga", "P", "Ga", "P", "Ga", "P"], "positions_A": [[0.006, 0.003, 0.972], [0.012, 1.339, 2.878], [1.918, 2.686, 2.883], [1.912, 4.057, 0.992], [0.0, 0.014, 4.8], [0.014, 1.336, 6.744], [1.862, 2.766, 6.738], [1.912, 4.052, 4.781], [0.002, 5.397, 1.034], [0.008, 6.818, 2.873], [1.916, 8.154, 2.88], [1.909, 9.53, 0.997], [0.06, 5.451, 4.739], [0.008, 6.806, 6.748], [1.922, 8.276, 6.743], [1.91, 9.53, 4.778], [3.838, 10.818, 1.028], [3.831, 1.343, 2.877], [5.767, 2.632, 2.828], [5.774, 4.061, 0.995], [3.844, 10.832, 4.743], [3.831, 1.341, 6.743], [5.827, 2.712, 6.8], [5.772, 4.057, 4.784], [3.841, 5.383, 1.026], [3.835, 6.815, 2.874], [5.77, 8.144, 2.886], [5.778, 9.528, 0.995], [3.781, 5.438, 4.747], [3.835, 6.806, 6.748], [5.765, 8.263, 6.734], [5.777, 9.53, 4.777], [0.006, 0.003, 8.67], [0.012, 1.339, 10.576], [1.918, 2.686, 10.58], [1.912, 4.057, 8.69], [0.0, 0.014, 12.498], [0.014, 1.336, 14.442], [1.862, 2.766, 14.436], [1.912, 4.052, 12.479], [0.002, 5.397, 8.732], [0.008, 6.818, 10.571], [1.916, 8.154, 10.578], [1.909, 9.53, 8.694], [0.06, 5.451, 12.437], [0.008, 6.806, 14.446], [1.922, 8.276, 14.44], [1.91, 9.53, 12.476], [3.838, 10.818, 8.726], [3.831, 1.343, 10.575], [5.767, 2.632, 10.526], [5.774, 4.061, 8.693], [3.844, 10.832, 12.441], [3.831, 1.341, 14.441], [5.827, 2.712, 14.497], [5.772, 4.057, 12.482], [3.841, 5.383, 8.724], [3.835, 6.815, 10.571], [5.77, 8.144, 10.584], [5.778, 9.528, 8.693], [3.781, 5.438, 12.444], [3.835, 6.806, 14.446], [5.765, 8.263, 14.432], [5.777, 9.53, 12.475], [7.686, 10.87, 16.359], [7.686, 1.353, 18.293], [1.923, 2.716, 18.293], [1.921, 4.074, 16.361], [7.684, 10.868, 20.225], [7.685, 1.356, 22.15], [1.922, 2.72, 22.149], [1.923, 4.077, 20.221], [7.684, 5.44, 16.359], [7.684, 6.795, 18.291], [1.923, 8.156, 18.292], [1.923, 9.51, 16.359], [7.685, 5.442, 20.223], [7.686, 6.797, 22.151], [1.924, 8.158, 22.148], [1.922, 9.511, 20.222], [3.846, 10.868, 16.358], [3.843, 1.352, 18.291], [5.763, 2.714, 18.292], [5.765, 4.071, 16.359], [3.845, 10.869, 20.224], [3.843, 1.355, 22.151], [5.762, 2.715, 22.148], [5.765, 4.074, 20.222], [3.846, 5.436, 16.36], [3.844, 6.793, 18.292], [5.761, 8.158, 18.293], [5.764, 9.508, 16.36], [3.847, 5.441, 20.224], [3.844, 6.795, 22.151], [5.762, 8.157, 22.149], [5.764, 9.51, 20.222], [7.686, 10.87, 24.08], [7.686, 1.353, 26.014], [1.923, 2.716, 26.014], [1.921, 4.074, 24.082], [7.684, 10.868, 27.946], [7.685, 1.356, 29.871], [1.922, 2.72, 29.869], [1.923, 4.077, 27.941], [7.684, 5.44, 24.08], [7.684, 6.795, 26.012], [1.923, 8.156, 26.012], [1.923, 9.51, 24.08], [7.685, 5.442, 27.944], [7.686, 6.797, 29.872], [1.924, 8.158, 29.869], [1.922, 9.511, 27.943], [3.846, 10.868, 24.079], [3.843, 1.352, 26.012], [5.763, 2.714, 26.013], [5.765, 4.071, 24.08], [3.845, 10.869, 27.945], [3.843, 1.355, 29.872], [5.762, 2.715, 29.868], [5.765, 4.074, 27.942], [3.846, 5.436, 24.081], [3.844, 6.793, 26.013], [5.761, 8.158, 26.013], [5.764, 9.508, 24.081], [3.847, 5.441, 27.945], [3.844, 6.795, 29.872], [5.762, 8.157, 29.87], [5.764, 9.51, 27.943]]}, "superlattice_after_relaxing": {"cell_A": [[7.686, 0.0, 0.0], [0.0, 10.87, 0.0], [0.0, 0.0, 30.837]], "symbols": ["Zn", "S", "Zn", "S", "Zn", "S", "Zn", "S", "Zn", "S", "Zn", "S", "Zn", "Se", "Zn", "S", "Zn", "S", "Zn", "S", "Zn", "Se", "Zn", "Se", "Zn", "S", "Zn", "S", "Zn", "Se", "Zn", "S", "Zn", "S", "Zn", "S", "Zn", "S", "Zn", "S", "Zn", "S", "Zn", "S", "Zn", "Se", "Zn", "S", "Zn", "S", "Zn", "S", "Zn", "Se", "Zn", "Se", "Zn", "S", "Zn", "S", "Zn", "Se", "Zn", "S", "Al", "P", "Al", "P", "Ga", "P", "Al", "P", "Al", "P", "Al", "P", "Al", "P", "Ga", "P", "Ga", "P", "Al", "P", "Ga", "P", "Ga", "P", "Al", "P", "Ga", "P", "Ga", "P", "Ga", "P", "Al", "P", "Al", "P", "Ga", "P", "Al", "P", "Al", "P", "Al", "P", "Al", "P", "Ga", "P", "Ga", "P", "Al", "P", "Ga", "P", "Ga", "P", "Al", "P", "Ga", "P", "Ga", "P", "Ga", "P"], "positions_A": [[-0.001, -0.03, 0.894], [0.011, 1.255, 2.859], [1.92, 2.599, 2.866], [1.922, 4.025, 0.978], [-0.001, -0.055, 4.781], [0.013, 1.262, 6.728], [1.865, 2.689, 6.711], [1.912, 3.975, 4.754], [-0.01, 5.427, 0.897], [0.01, 6.738, 2.842], [1.917, 8.082, 2.85], [1.923, 9.461, 0.954], [0.058, 5.375, 4.708], [0.008, 6.727, 6.722], [1.922, 8.198, 6.709], [1.909, 9.457, 4.748], [3.844, 10.839, 0.881], [3.832, 1.258, 2.837], [5.766, 2.554, 2.778], [5.763, 4.024, 0.951], [3.844, 10.76, 4.711], [3.832, 1.263, 6.718], [5.825, 2.639, 6.765], [5.773, 3.976, 4.742], [3.852, 5.43, 0.908], [3.832, 6.739, 2.858], [5.768, 8.061, 2.875], [5.763, 9.453, 0.974], [3.783, 5.358, 4.719], [3.836, 6.725, 6.724], [5.764, 8.185, 6.709], [5.777, 9.456, 4.755], [0.006, -0.074, 8.652], [0.012, 1.261, 10.563], [1.919, 2.608, 10.55], [1.913, 3.981, 8.662], [-0.0, -0.074, 12.479], [0.012, 1.287, 14.429], [1.87, 2.774, 14.479], [1.913, 3.969, 12.449], [0.002, 5.321, 8.709], [0.009, 6.736, 10.557], [1.917, 8.076, 10.547], [1.91, 9.451, 8.664], [0.06, 5.361, 12.42], [0.008, 6.774, 14.415], [1.925, 8.297, 14.481], [1.911, 9.449, 12.446], [3.838, 10.744, 8.705], [3.832, 1.265, 10.561], [5.767, 2.555, 10.5], [5.773, 3.983, 8.664], [3.844, 10.75, 12.429], [3.835, 1.301, 14.418], [5.822, 2.72, 14.555], [5.775, 3.969, 12.462], [3.841, 5.309, 8.703], [3.836, 6.734, 10.557], [5.771, 8.063, 10.556], [5.777, 9.449, 8.667], [3.785, 5.344, 12.422], [3.835, 6.769, 14.408], [5.76, 8.283, 14.476], [5.776, 9.448, 12.446], [7.689, 10.936, 16.399], [7.686, 1.438, 18.312], [1.919, 2.797, 18.32], [1.914, 4.113, 16.375], [7.686, 10.935, 20.238], [7.687, 1.427, 22.166], [1.921, 2.794, 22.178], [1.924, 4.152, 20.253], [7.688, 5.45, 16.448], [7.686, 6.866, 18.323], [1.918, 8.229, 18.317], [1.906, 9.579, 16.398], [7.686, 5.513, 20.255], [7.687, 6.869, 22.179], [1.924, 8.229, 22.178], [1.924, 9.578, 20.252], [3.841, 10.865, 16.501], [3.844, 1.443, 18.343], [5.768, 2.798, 18.337], [5.773, 4.116, 16.4], [3.845, 10.939, 20.261], [3.841, 1.429, 22.181], [5.763, 2.785, 22.18], [5.765, 4.151, 20.264], [3.843, 5.435, 16.433], [3.844, 6.867, 18.306], [5.768, 8.233, 18.315], [5.779, 9.58, 16.387], [3.847, 5.517, 20.246], [3.843, 6.867, 22.175], [5.763, 8.228, 22.179], [5.764, 9.578, 20.251], [7.686, 10.943, 24.098], [7.686, 1.426, 26.029], [1.922, 2.788, 26.047], [1.92, 4.146, 24.115], [7.687, 10.953, 27.969], [7.693, 1.403, 29.906], [1.921, 2.755, 29.886], [1.921, 4.146, 27.983], [7.684, 5.511, 24.103], [7.684, 6.867, 26.029], [1.921, 8.228, 26.036], [1.922, 9.583, 24.108], [7.687, 5.514, 27.956], [7.684, 6.833, 29.892], [1.922, 8.156, 29.83], [1.921, 9.587, 27.969], [3.845, 10.94, 24.102], [3.842, 1.426, 26.028], [5.763, 2.785, 26.036], [5.765, 4.144, 24.109], [3.84, 10.954, 27.962], [3.834, 1.402, 29.899], [5.762, 2.715, 29.822], [5.765, 4.15, 27.963], [3.845, 5.506, 24.101], [3.842, 6.865, 26.028], [5.76, 8.23, 26.041], [5.765, 9.582, 24.109], [3.843, 5.514, 27.958], [3.844, 6.829, 29.898], [5.763, 8.161, 29.833], [5.763, 9.592, 27.972]]}, "run_times": ["r²SCAN+rVV10 relaxation of a strained layer in VASP, 2 runs (32 atoms): 657 to 1,614 s each on 16 vCPUs (AMD EPYC).", "r²SCAN and HSE06 levels of a strained layer in VASP, 2 runs (32 atoms): 758 to 1,672 s each on 16 vCPUs (AMD EPYC, Intel Xeon).", "r²SCAN levels of a strained layer, without and with spin–orbit coupling, in VASP, 2 runs (32 atoms): 461 to 466 s each on 16 vCPUs (AMD EPYC, Intel Xeon).", "r²SCAN relaxation of the superlattice in VASP (128 atoms): 2,446 s on 60 vCPUs (Intel Xeon)."]}